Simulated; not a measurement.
{"material": "amorphous Sn₆₅Zn₂₂W₁₃ oxide", "nominal_atomic_percent": {"O": 65.64, "Sn": 22.34, "W": 4.47, "Zn": 7.56}, "how_its_cells_were_made": "The learned potential PET-MAD-S 1.6 cooled 6 melts of about 100 atoms (starting temperature 3400 to 3700 K) at 74 to 80 K/ps, with its pressure corrected to DFT's, to 45% of their starting temperature, and then to 300 K in a few ps. VASP, in r²SCAN+rVV10 without spin, then relaxed each glass's atoms and volume at 0 K. Springs kept the hot anions from pairing. So fast a quench leaves more disorder than a real glass has, and the composition may really crystallise or unmix.", "cells": 6, "density": {"method": "The volume that VASP's r²SCAN+rVV10 gave after the learned potential's quench.", "known_error": "It was 4% from the measured density (root mean square) in 45 oxide glasses and dense films.", "g_per_cm3": 6.51}, "thermal_conductivity": {"method": "Calculated by the harmonic theory of Allen and Feldman, in r²SCAN+rVV10 without spin, by our plane-wave PAW DFT code. That relaxed each cell's atoms again at its volume, to 0.003 eV/Å, and found its force constants by perturbation theory, at 500 eV and Γ. They were interpolated to 4×4×4 wavevectors, with the long-ranged forces of the Born charges. A mode's diffusivity sums its couplings to the others by the heat flux, and we gave that sum's delta function a Gaussian's standard deviation of 1 to 1.1 meV, which is four spacings of the lower half of the modes. The modes have Bose–Einstein statistics, and the structure is frozen at every temperature. Anharmonicity, the long free paths of sound waves, any electrons' heat and a film's interfaces are left out.", "known_error": "It usually reads low, and it failed its check on films. For about 55 bulk oxide glasses at room temperature, it gave a median 0.8 of the measured value, and 0.65 to 1.1 for eight in ten. About a quarter of those were measured as diffusivities, which we multiplied by our own heat capacities. For 19 oxide and nitride films the median was 0.8 too, but that range was 0.5 to 1.6, and it predicted the changes between one laboratory's films no better than assuming none. In–Zn and In–Ga–Zn oxides read 0.45 to 0.75, and no oxide of Hf or Zr could be checked. Other temperatures are nearly unchecked, and the cold values can be much lower still, as Si₃N₄'s was at 100 K.", "numerical_tests": "In tests on three to fourteen oxide cells each, other k-points, a higher cutoff or HSE06 moved the value at 300 K by under 2%. Twice the atoms moved Al₂O₃'s by 2%, and SiO₂'s by −1 ± 8%. VASP's force constants, with our own sum, agreed within 3% in two cells.", "at_300_k_w_per_m_k": 0.742, "its_standard_error_over_the_cells": 0.02, "by_cell_at_300_k_w_per_m_k": {"1": 0.791, "2": 0.677, "3": 0.755, "4": 0.756, "5": 0.745, "6": 0.729}, "thermal_diffusivity_at_300_k_mm2_per_s": 0.304, "by_temperature_w_per_m_k": {"100 K": 0.408, "150 K": 0.541, "200 K": 0.633, "250 K": 0.697, "300 K": 0.742, "400 K": 0.799, "500 K": 0.83, "600 K": 0.849}}, "minimum_thermal_conductivity": {"method": "Cahill and Pohl's formula, for comparison, with the speeds of sound from Voigt's averages of VASP's r²SCAN+rVV10 elastic constants. For those a learned potential proposed how the ions follow a strain.", "known_error": "For about 75 oxides and nitrides, the value at 300 K was a median 1.0 times the measured one, and 0.7 to 1.6 for eight in ten. Such cells' Young's moduli average about a fifth under the measured ones, so the speeds are probably a tenth low.", "longitudinal_and_transverse_speeds_km_per_s": [4.83, 2.56], "at_300_k_w_per_m_k": 0.91, "at_high_temperature_w_per_m_k": 1.0}, "thermodynamics": {"method": "Our harmonic sums over the same r²SCAN+rVV10 modes of our DFT code, at constant volume.", "known_error": "They weren't checked against measurements. They leave out anharmonicity, expansion, the glass transition and the configurational entropy.", "heat_capacity_j_per_g_k": {"100 K": 0.162, "150 K": 0.239, "200 K": 0.297, "250 K": 0.342, "300 K": 0.375, "400 K": 0.417, "500 K": 0.442, "600 K": 0.457}, "vibrational_entropy_at_300_k_j_per_k_and_mole_of_atoms": 20.4, "zero_point_energy_mev_per_atom": 68.5}, "vibrations": {"method": "Our sums over the same harmonic r²SCAN+rVV10 modes and Allen–Feldman diffusivities of our DFT code, with the cells pooled. A participation ratio is 1 where all atoms share a mode's energy equally.", "known_error": "They weren't checked against measurements. In four cells of various glasses, VASP's wavenumbers agreed within about 5 cm⁻¹ (root mean square). So small a cell describes the lowest band poorly, and overstates a localised mode's participation ratio.", "columns": ["per cent of the modes", "their mean diffusivity in mm²/s", "per cent of the conductivity at 300 K", "their mean participation ratio at Γ", "per cent of the infrared intensity at Γ, by the Born charges of every cell"], "by_wavenumber_per_cm": {"0 to 100": [10.0, 0.519, 22.4, 0.26, 1.2], "100 to 200": [19.6, 0.379, 31.1, 0.35, 5.8], "200 to 300": [17.6, 0.287, 19.6, 0.4, 13.9], "300 to 400": [12.2, 0.205, 8.7, 0.3, 15.3], "400 to 500": [11.5, 0.204, 7.0, 0.24, 19.6], "500 to 600": [10.1, 0.218, 5.6, 0.21, 14.8], "600 to 700": [8.7, 0.21, 3.8, 0.18, 13.4], "700 to 800": [6.3, 0.146, 1.5, 0.12, 8.4], "800 to 900": [2.5, 0.108, 0.3, 0.06, 6.1], "900 to 1000": [1.4, 0.014, 0.0, 0.04, 1.4], "1000 to 1100": [0.1, 0.006, 0.0, 0.02, 0.0]}}, "dielectric_response": {"method": "Perturbation theory in r²SCAN+rVV10 by our DFT code, on a shifted 2×2×2 mesh, with the ions' part from the harmonic modes at Γ. One soft mode can dominate that part in a cell, so these are medians over every cell.", "known_error": "These weren't themselves checked against measurements. In 356 oxide cells both constants were a median 2% above those of a method in VASP, whose static constant erred by about 25% against measured oxides. That one was 1.6 to 1.8 times too high for five of nine films with much La or Zr, and only 0.4 to 0.6 of the four highest measured constants, those of Nb₂O₅, SrTa₂O₆, LaLuO₃ and a bismuth borate.", "electronic_dielectric_constant": 4.27, "static_dielectric_constant": 14.8, "mean_born_charges_e": {"O": -2.08, "Sn": 4.19, "W": 5.71, "Zn": 2.25}}, "run_times": ["r²SCAN+rVV10 relaxation, perturbation theory with a field and Allen–Feldman sums in our DFT code, 6 runs (98 to 101 atoms): 589 to 707 s each on 16 vCPUs (AMD EPYC)."]}